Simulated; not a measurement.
{"formula": "Ga7AlP8", "space_group": "F-43m", "property": "point defect", "of": {"defect": "Al on Ga's site", "site": ["Ga", "24g", 0.0001, 0.25, 0.25]}, "method": {"name": "r²SCAN supercell at one k-point, searched from several starting structures in PBEsol, corrected for its size, and set against HSE06's band edges", "program": "VASP 6.6.1, with our DFT code for the band edges and the permittivity, and pydefect 0.10.1 for the correction", "known_error": "This sort of defect wasn't checked systematically, but donors' levels deeper than 0.1 eV were 0.4 eV from measured ones on average, and anion vacancies' 0.6 eV; formation energies were 0.5 eV off for Schottky and Frenkel pairs, nearly all in halides, and a like calculation of neutral oxygen vacancies was 0.8 eV off."}, "notes": ["An electron that might trap itself beside it wasn't sought. Only the nearest neighbours are listed, so longer bonds may be left out.", "The remaining notes are on the crystal's structure and ground state.", "The gap in r²SCAN is typically 20 to 30% too narrow, by our tests."], "caution": "Some of these results are doubtful; see the notes after them.", "values": {"host_band_gap_eV": 2.27, "stable_charges": [0], "transition_levels": [], "formation_energy_with_fermi_level_at_valence_band_top_eV": {"0": 0.0}, "formation_energy_with_fermi_level_in_mid_gap_eV": 0.0, "growth_for_these_energies": {"favours_the_defect": "most", "chemical_potentials_from_elements_at_0_K_eV": {"Al": -1.49, "Ga": -1.05}, "in_equilibrium_with": ["solid AlP from the Materials Project"]}}, "structure": {"cell": {"a": 10.912}, "sites": [["Ga", "4a", 0, 0, 0], ["Ga", "24g", 0.0001, 0.25, 0.25], ["Al", "4b", 0.5, 0.5, 0.5], ["P", "16e", 0.375, 0.375, 0.375], ["P", "16e", 0.875, 0.875, 0.875]], "relaxed_in": "r²SCAN", "starting_structure": "an ordered model of a disordered alloy, made by putting other elements into a structure from the Materials Project or the Crystallography Open Database and relaxing it with the learned potential PET-OMat"}, "ground_state": {"method": "r²SCAN", "program": "our DFT code", "energy_above_hull_meV_per_atom": 2, "magnetic_order": "none"}, "notes_on_the_results": {"notes": ["Charges from +2 to −2 were calculated, in a supercell of 64 atoms whose images lie 10.9 Å apart. There, at one mean-value k-point, away from Γ, VASP relaxed 14 defect structures with PBEsol, and then, with r²SCAN, the best at each charge that the defect held. A relaxation stops, often at its first step in the second functional, once it is predicted to gain under 4 meV more in the first or 8 meV in the second, and that gain is counted. One that runs out of steps may have up to 50 meV left. The size correction (after Kumagai and Oba) uses a static permittivity of 11.2. Of two sites it is on the one that is lowest at a charge of 0, by 0.01 eV in PBEsol. Its other charges were started only there, and on another site its levels may differ.", "Aligned by the mean electrostatic potential, HSE06's valence-band top lies 0.26 eV below r²SCAN's, and its conduction-band bottom 0.14 eV above r²SCAN's, whose gap is 1.87 eV with the supercell's settings. Unless it is said below, a deep level stays put while those edges move, so its depth changes by that edge's shift.", "The defect is neutral at every Fermi level, with no level in the gap.", "At a charge of 0, it has 4 P at 2.36 Å, where Ga had 4 P at 2.36 Å.", "These energies put the crystal 2 meV per atom above its competing phases of other formulas, which is within the functional's error, so it is taken as level with them, which narrows the chemical potentials' range or fixes them.", "With the Fermi level at the valence-band top, the formation energy is 1.73 eV at a charge of +2. By these runs that charge is never stable, and in a larger cell the defect may not keep it."]}, "run_times": {"this_property": ["Our DFT code, r²SCAN single point (16 atoms, 3×3×3 k-mesh): 6 s on 4 vCPUs (AMD EPYC).", "Our DFT code, HSE06 single point with band energies (16 atoms, 3×3×3 k-mesh, bands at 2 k-points): 29 s on 16 vCPUs (AMD EPYC).", "Our DFT code, r²SCAN single point with band energies (16 atoms, 4×4×4 k-mesh, bands at 4 k-points): 12 s on 4 vCPUs (AMD EPYC).", "Our DFT code, r²SCAN DFPT Γ-point phonons, permittivity and Born charges with their ground state (16 atoms, 4×4×4 k-mesh, 4×4×4 k-mesh for the density and further k-points of its own for the field's response): 49 s on 16 vCPUs (AMD EPYC).", "pydefect, finite-size charge corrections, 13 runs: 2 s each on 4 vCPUs, summing to 26 s.", "Its runs, timed or not, include those on the perfect crystal, and any on an element, but not those behind its hull of competing phases."]}}